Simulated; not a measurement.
{"formula": "Np(HPO3)2", "space_group": "C2/m", "property": "refractive index and optical absorption", "method": {"name": "r²SCAN+rVV10 by independent particles, moved to HSE06's gap, without excitons, local fields, phonons or spin–orbit coupling", "program": "dft", "known_error": "We have no test on magnets, and in our tests on 54 other crystals with direct gaps over 1.2 eV, it missed the refractive index measured below the gap by 3% on average."}, "notes": ["Spin–orbit coupling, which is left out, splits a partly filled f shell, and may change the gap and this spectrum markedly.", "The onsets share the error of HSE06's gap. We have no test on such magnets, and in our tests on four magnetic dioxides of actinides HSE06 missed the measured gap by 0.3 eV on average.", "The remaining notes are on the crystal's structure and ground state.", "A partly filled 5f shell has several states in r²SCAN, and a calculation can end in one that is up to 0.1 eV per atom above the lowest, with another gap and another ranking of the magnetic orders. An order of the 5f electrons can distort a crystal far more here than it really does: in our tests it strained a cubic one by 3.5%.", "The ground state's moments on neptunium are the spins alone, without the orbital moments that spin–orbit coupling brings. The real moments on neptunium, and their order, may be quite different, or they may vanish.", "r²SCAN puts the filled 5f levels of neptunium too high and the empty ones too low, so the real gap may be much wider than r²SCAN's, as it was by 1.5 to 2 eV in our tests of three dioxides.", "r²SCAN+rVV10 can choose the wrong magnetic order, or give one to a crystal that really has none."], "caution": "Some of these results are doubtful; see the notes after them.", "structure": {"cell": {"a": 9.922, "b": 5.728, "c": 5.207, "beta": 90.91}, "sites": [["Np", "2a", 0, 0, 0], ["H", "4i", 0.3427, 0, 0.5911], ["P", "4i", 0.3324, 0, 0.323], ["O", "4i", 0.1821, 0, 0.255], ["O", "8j", 0.098, 0.2794, 0.7712]], "relaxed_in": "r²SCAN+rVV10", "starting_structure": "a calculated one, made by putting other elements into a structure from the Materials Project or the Crystallography Open Database and relaxing it with the learned potential PET-OMat"}, "values": {"refractive_index_at_long_wavelengths": 1.68, "electronic_permittivity": 2.82, "refractive_index_at_589_nm": 1.7, "refractive_index_at_589_nm_by_polarisation": {"along c": 1.65, "along b": 1.72, "along a": 1.73}, "birefringence_at_long_wavelengths": 0.079, "birefringence_at_589_nm": 0.085, "abbe_number": 50, "onset_of_direct_absorption_at_1_per_μm_eV": 4.0, "onset_above_band_gap_eV": 0.07, "onset_of_direct_absorption_at_10_per_μm_eV": 5.93, "direct_absorption_at_589_nm_per_μm": 0, "efficiency_of_an_ideal_solar_cell_0.5_μm_thick_by_direct_absorption_percent": 0.0}, "ground_state": {"method": "r²SCAN+rVV10", "program": "dft", "energy_above_hull_meV_per_atom": 55, "magnetic_order": "antiferromagnetic"}, "notes_on_the_results": {"notes": ["Every transition is moved up by 2.29 eV, which makes the least direct gap 3.94 eV, as in HSE06. That is also its band gap, to within 0.02 eV.", "The transition across r²SCAN+rVV10's least direct gap is forbidden or nearly so: its Kane energy 2|p|²/m is under 0.01 eV. No transition at that point up to 3.0 eV higher has a mean Kane energy of 1 eV.", "Some polarisation reaches 1 per μm at 3.98 eV, but from 4.20 to 4.39 eV none does, and only at 5.76 eV do they all. The first polarisation lies along b and the last at 13° from c, 90° apart. In between, the strongest absorption falls back to 0.00 per μm, at 5.05 eV.", "Up to 11 eV, the mean ε₂, smoothed by 0.1 eV, has peaks of 0.67 at 6.0 eV, 1.2 at 6.9 eV and 2.6 at 8.0 eV.", "The shift exceeds the gap that it corrects, so the strength of the absorption near the edge is uncertain. Where that absorption is strong, the index is uncertain too, even at long wavelengths. In a magnet one shift for all transitions is crude, and those within an ion's own shell, which colour many such crystals, are missing. Local fields would lower the index and the absorption most for light polarised perpendicular to its layers. In our tests on four layered semiconductors, that index less the one within the layers was 0.2 to 0.6 too high, so a large birefringence may be half the real one, and a small one many times too small or of the wrong sign. With Np, spin–orbit coupling could lower the edge by anything from almost nothing to about 1.2 eV, and no value from this spectrum is corrected for that. If p, d or f levels of Np form a band edge, spin–orbit coupling mixes them, which can brighten a weak or forbidden transition, though not one that parity forbids, and can shrink the spread between polarisations. r²SCAN+rVV10 misplaces the f levels of Np, so the transitions from or to them are unreliable.", "A weaker band lies below the main absorption, and the onset at 1 per μm may be either's.", "The remaining notes are on the crystal's structure and ground state.", "The crystal's relaxation began in space group P-3m1 with 11 atoms in the primitive cell, and didn't keep that symmetry."]}, "run_times": {"this_property": ["HSE06 single point with band energies, 2 runs (22 atoms, 30 k-points, bands at 5 k-points, spin-polarised): 5.0 to 5.8 min each on 16 vCPUs (AMD EPYC).", "PBEsol+U single point, 2 runs (22 atoms, 12 k-points, spin-polarised): 6 to 18 s each on 4 vCPUs (AMD EPYC).", "PBEsol+U search for the lowest filling of the orbitals (22 atoms, 12 k-points, spin-polarised, light settings): 83 s on 4 vCPUs (AMD EPYC).", "r²SCAN+rVV10 single point with independent-particle optics, 2 runs (22 atoms, 192 k-points, spin-polarised): 58 s (1 k-point for the optics, 56 empty bands) and 7.3 min (89 empty bands, k·p interpolation between the k-points) on 16 vCPUs (AMD EPYC).", "Together these used 5.2 vCPU-hours."]}}